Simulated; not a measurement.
{"formula": "Pd13Tl9", "space_group": "P-3m1", "property": "Bader charges", "method": {"name": "r²SCAN, with Bader's analysis of the density", "program": "our DFT code", "known_error": "In our tests on over 100 crystals, our DFT code's and VASP's mean charges of an element differed by 0.01 e in the median, and by about 0.3 e at most, in perchlorates, where our DFT code's match a calculation with all the electrons."}, "notes": ["Sites are numbered by element in the order of the structure's list, and are given only where an element's atoms differ by 0.05 e or more.", "A Bader charge is not an oxidation state: in a salt it's usually smaller, and in an alloy it also counts how the atoms share the space.", "Our own script averages the atoms' charges, and gives any maximum of the density on a bond between two like atoms of a non-metal or metalloid to those atoms.", "Electrons between the atoms, as in an electride, count as an atom's unless the density has a maximum there.", "The values leave out spin–orbit coupling."], "structure": {"cell": {"a": 9.062, "c": 5.71}, "sites": [["Pd", "1a", 0, 0, 0], ["Pd", "3e", 0.5, 0, 0], ["Pd", "3f", 0.5, 0, 0.5], ["Pd", "6i", 0.1591, 0.8409, 0.2468], ["Tl", "1b", 0, 0, 0.5], ["Tl", "2d", "1/3", "2/3", 0.2518], ["Tl", "6i", 0.193, 0.807, 0.7538]], "relaxed_in": "r²SCAN", "starting_structure": "a measured one from the Crystallography Open Database"}, "values": {"mean_charges_e": {"Pd": -0.23, "Tl": 0.33}, "charges_of_unlike_sites_e": {"Tl1": 0.26, "Tl2": 0.36, "Tl3": 0.33}, "mean_basin_volumes_Å3": {"Pd": 17.4, "Tl": 20.0}}, "ground_state": {"method": "r²SCAN", "program": "our DFT code", "energy_above_hull_meV_per_atom": 21, "magnetic_order": "none"}, "run_times": {"this_property": ["Our DFT code, r²SCAN single point with Bader charges (22 atoms, 243 k-points): 21 s on 16 vCPUs (AMD EPYC)."]}}